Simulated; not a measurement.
{"series": "Ions by the loss of H from GaHₙ(PH3), in the gas", "what_changes": "the number of H ligands, n", "about": "These values are gathered from the members' own records, and the series may have further members that aren't given here. A pair of members is compared in the methods that have both. The methods disagree on it if two put it in opposite orders, each by more than any stated margin, and it's otherwise too close to tell if one is within that margin. Signs are counted likewise. A percentage is null where the mean size is within the margin. Agreement between methods doesn't show that they're right.", "quantities": [{"quantity": "the threshold at 0 K of dissociative attachment, with the electron on what is lost, in eV"}, {"quantity": "the threshold at 0 K of dissociative ionisation, in eV", "methods_and_checks": ["A threshold is the least energy that an electron has to bring for the parts at rest, with no barrier or resonance calculated, and a negative one means that the step gives out energy. Single points in PySCF, in a triple-zeta basis with diffuse functions (quadruple zeta for CCSD(T)), on ωB97X-D3(BJ) structures, with a shared spin–orbit shift and, unless the value is vertical, zero-point energy. A member may never have been made. Each ion has the lowest form that any start reached. Other isomers weren't searched for, and may lie lower. The check that follows covers only the members that are marked as within it. On 16 measured thresholds of dissociative ionisation (of halomethanes, three hydrides and three carbonyls), ωB97M-V is off by a mean of 0.25 eV (2.1%), which passes the limit of 3% that was set beforehand, as do its trends."], "members": [{"member": "e⁻ + GaH(PH3) → Ga(PH3)⁺ + H + 2 e⁻", "ωB97M-V": 8.14, "PBE0-D3(BJ)": 8.08, "r²SCAN-D4": 8.26, "B2GP-PLYP-D3(BJ)": 8.01, "CCSD(T)": 8.17}, {"member": "e⁻ + GaH2(PH3) → GaH(PH3)⁺ + H + 2 e⁻", "ωB97M-V": 9.19, "PBE0-D3(BJ)": 9.15, "r²SCAN-D4": 9.31, "B2GP-PLYP-D3(BJ)": 9.09, "CCSD(T)": 9.28}, {"member": "e⁻ + GaH3(PH3) → GaH2(PH3)⁺ + H + 2 e⁻", "ωB97M-V": 9.32, "PBE0-D3(BJ)": 9.23, "r²SCAN-D4": 9.37, "B2GP-PLYP-D3(BJ)": 9.21, "CCSD(T)": 9.37}], "agreement": {"margin": 0.05, "all methods": {"on_each_member's_sign": {"agree": 3, "disagree": 0}, "on_each_pair's_order": {"agree": 3, "disagree": 0}}, "PBE0-D3(BJ) against ωB97M-V": {"on_each_member's_sign": {"agree": 3, "disagree": 0}, "on_each_pair's_order": {"agree": 3, "disagree": 0}, "mean_difference": -0.0633, "mean_absolute_difference_as_percent_of_the_mean_size": 0.7, "mean_absolute_difference_in_changes_between_members_as_percent_of_their_mean_size": 4.2}, "r²SCAN-D4 against ωB97M-V": {"on_each_member's_sign": {"agree": 3, "disagree": 0}, "on_each_pair's_order": {"agree": 3, "disagree": 0}, "mean_difference": 0.0967, "mean_absolute_difference_as_percent_of_the_mean_size": 1.1, "mean_absolute_difference_in_changes_between_members_as_percent_of_their_mean_size": 5.9}, "B2GP-PLYP-D3(BJ) against ωB97M-V": {"on_each_member's_sign": {"agree": 3, "disagree": 0}, "on_each_pair's_order": {"agree": 3, "disagree": 0}, "mean_difference": -0.113, "mean_absolute_difference_as_percent_of_the_mean_size": 1.3}, "CCSD(T) against ωB97M-V": {"on_each_member's_sign": {"agree": 3, "disagree": 0}, "on_each_pair's_order": {"agree": 3, "disagree": 0}, "mean_difference": 0.0567, "mean_absolute_difference_as_percent_of_the_mean_size": 0.6, "mean_absolute_difference_in_changes_between_members_as_percent_of_their_mean_size": 5.1}}}, {"quantity": "the threshold at 0 K of dissociative attachment, with the electron on what remains, in eV"}]}